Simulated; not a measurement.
{"formula": "Ta5Ni", "space_group": "C2/m", "property": "plasma frequency and Fermi velocity", "method": {"name": "r²SCAN", "program": "The DFT code and BoltzTraP2 26.3.1", "known_error": "In our tests on 28 metals, its plasma frequencies missed the measured ones by 13% in the median and were mostly too high, most of all in the magnets Fe and FeSn, at 1.7 and 2.6 times the measured."}, "notes": ["BoltzTraP2 interpolated the bands from 4521 irreducible k-points. The sums over the Fermi surface are at 300 K, without spin–orbit coupling. The plasma frequency is Drude's, unscreened. All electrons are taken to have one mean free path λ, which isn't calculated. Correlations that make electrons heavier are left out."], "structure": {"cell": {"a": 10.256, "b": 3.315, "c": 6.267, "beta": 108.3}, "sites": [["Ta", "2a", 0, 0, 0], ["Ta", "4i", 0.3362, 0, 0.1735], ["Ta", "4i", 0.3387, 0, 0.6654], ["Ni", "2c", 0, 0, 0.5]], "relaxed_in": "r²SCAN", "starting_structure": "a calculated one from the Alexandria database"}, "values": {"plasma_frequency_eV": 4.75, "rms_fermi_velocity_1e5_m_per_s": 4.33, "resistivity_times_mean_free_path_1e-16_ohm_m2": 10.3, "lowest_plasma_frequency_eV": 3.63, "highest_plasma_frequency_eV": 5.31, "resistivity_times_mean_free_path_along_best_axis_1e-16_ohm_m2": 8.25, "resistivity_times_mean_free_path_along_worst_axis_1e-16_ohm_m2": 16.5}, "ground_state": {"method": "r²SCAN", "program": "dft", "energy_above_hull_meV_per_atom": 108, "magnetic_order": "none"}, "notes_on_the_results": {"notes": ["The plasma frequency is 5.31 eV along b, 5.15 at 9° from c and 3.63 at 9° from the normal to the bc plane, with a root mean square of 4.75. On their own k-mesh, these sums have 0.78 states per eV and atom at the Fermi level.", "The resistivity times λ is 8.25 × 10⁻¹⁶ Ω m² along b, 9.15 at 8° from the normal to the ab plane and 16.5 at 8° from a, with a harmonic mean of 10.3."]}, "run_times": {"this_property": ["r²SCAN single point with band energies, 9 runs (6 atoms, 525 k-points): from 7 s (bands at 320 k-points) to 38 s (bands at 1,507 k-points) on 16 vCPUs, summing to 2.5 min.", "BoltzTraP2, band interpolation and Boltzmann transport, 3 runs (6 atoms, 6 bands): from 5 s (221 irreducible k-points) to 16 s (1,513 irreducible k-points) on 4 vCPUs (AMD EPYC), summing to 27 s.", "BoltzTraP2, band interpolation and Boltzmann transport (6 atoms, 6 bands, 4,521 irreducible k-points): 71 s on 32 vCPUs (AMD EPYC).", "Together these used 80 vCPU-minutes."]}}